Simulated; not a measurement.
{"formula": "Ba8InSn2", "space_group": "Immm", "property": "electric field gradients and quadrupole couplings", "method": {"name": "r²SCAN", "program": "dft", "known_error": "These runs use the DFT code's usual PAW data, as the ground state did."}, "notes": ["The gradients are for atoms at rest. Vzz is the tensor's principal value of largest size. A coupling is the size of eQVzz/h, for the isotope's tabulated quadrupole moment Q (Stone, IAEA, INDC(NDS)-0833, 2021). A site's number counts its element's sites in the structure's order.", "Spin–orbit coupling is left out, which can move the gradients at and beside In and Sn. In our tests it moved some heavy elements' by next to nothing, and Bi's in Bi₂Se₃ by over half.", "The gradients are those of the magnetic state, whose order, uneven filling of the orbitals or slight distortion can give a site a gradient or an asymmetry that the structure's symmetry forbids. Where it makes a site's atoms differ, the largest is given. An NQR line leaves out the hyperfine field of that order, which would split it."], "caution": "Some of these results are doubtful; see the notes after them.", "values": {"sites": {"Ba1": {"Vzz_1e21_V_per_m2": -4.69, "asymmetry": 0.08, "isotope": "137Ba", "quadrupole_coupling_size_MHz": 26.7, "highest_NQR_line_MHz": 13.4}, "Ba2": {"Vzz_1e21_V_per_m2": 16.5, "asymmetry": 0.01, "isotope": "137Ba", "quadrupole_coupling_size_MHz": 94.2, "highest_NQR_line_MHz": 47.1}, "Ba3": {"Vzz_1e21_V_per_m2": -5.37, "asymmetry": 0.01, "isotope": "137Ba", "quadrupole_coupling_size_MHz": 30.7, "highest_NQR_line_MHz": 15.3}, "In": {"Vzz_1e21_V_per_m2": -8.17, "asymmetry": 0.71, "Vzz_axis": "along c", "isotope": "115In", "quadrupole_coupling_size_MHz": 153, "highest_NQR_line_MHz": 24.4}, "Sn": {"Vzz_1e21_V_per_m2": 7.96, "asymmetry": 0.5}}}, "structure": {"cell": {"a": 5.783, "b": 9.767, "c": 17.281}, "sites": [["Ba", "4g", 0, 0.3171, 0], ["Ba", "4i", 0, 0, 0.1432], ["Ba", "8l", 0, 0.222, 0.3425], ["In", "2b", 0, 0.5, 0.5], ["Sn", "4j", 0.5, 0, 0.3098]], "relaxed_in": "r²SCAN", "starting_structure": "a calculated one from the Alexandria database"}, "ground_state": {"method": "r²SCAN", "program": "dft", "energy_above_hull_meV_per_atom": 97, "magnetic_order": "ferromagnetic", "kind_of_order_is_decided_in_this_method": false}, "notes_on_the_results": {"notes": ["At Ba1, Ba2, Ba3 and Sn, a coarser mesh of k-points may change the gradient by up to a quarter, or by 0.04 × 10²¹ V/m² where it is small.", "The remaining notes are on the crystal's structure and ground state.", "The magnetic order is undecided, since the lowest states are too close to rank with confidence. DFT often gives a metal weak moments that the real one lacks, so this one's may not be real."]}, "run_times": {"this_property": ["r²SCAN single point with electric field gradients (11 atoms, 384 k-points, spin-polarised): 4.7 min on 16 vCPUs (Intel Xeon).", "r²SCAN single point with electric field gradients on a coarser k-mesh as a check (11 atoms, 192 k-points, spin-polarised): 2.5 min on 4 vCPUs (Intel Xeon).", "Together these used 85 vCPU-minutes."]}}